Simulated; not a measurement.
{"material": "amorphous SiO₂/largely crystalline HfO₂ with an oxide layer of 50% Al and 50% Ti, at 3.6×10¹⁴ cations/cm²", "family": "thinner and thicker dipole layers between amorphous silica and largely crystalline hafnia", "design": {"dopant": "Al", "codopant": "Ti", "share": 50, "cations": 4}, "added_cations_1e14_per_cm2": {"Al": 1.81, "Ti": 1.81}, "method": "Learned potentials made this structure. NEP89 quenched the two films, and PET-MAD relaxed them, and then, with every mass set to 25 u, melted the middle of the stack at 5000 K, held it at 3200 K for 4.5 ps, cooled it to 1400 K in 9 ps and then to 100 K, and relaxed it. r²SCAN at 500 eV (PAW, Γ point, dipole correction) then relaxed it for up to 12 steps, towards 0.12 eV/Å. Atoms tagged 0 stayed where the potentials put them, and those tagged 2 moved as one body. The undoped stacks' and crystalline oxides' values were calculated beforehand in the DFT code, with the same PAW files. A threshold shift is the vacuum step of a blank, which is the same stack with a layer of HfO₂, less this stack's. The blank's layer has as many cations as this one. What HSE06 adds to the blank is taken from a blank with eight. No cell was tested for whether bonds still join the silica to the hafnia.", "check_against_measurements": "At this dose the method failed its check. With La, Al and Y, mean shifts from the blank were 0.165 V off, where predicting no shift gives 0.166, though the three came out in the measured order. From the stack with no layer, which wasn't the check's zero, they were 0.05 V off. The measured values were interpolated or scaled from other doses, and the other elements and quantities are unchecked at this one. Measured with Al alone, in other stacks: +40 mV for each 10¹⁴/cm² (Suarez-Segovia et al., IEEE Electron Device Letters), and +0.12 V for 0.56 nm of its oxide (Zheng et al., IEEE Transactions on Electron Devices, 2022). Measured with Ti alone, in other stacks: about +0.25 V for 1 nm of its oxide (Maeng et al., Applied Physics Letters 96, 082905, 2010).", "limits": "There is no silicon channel, gate metal or fixed charge, and the layer was put at the interface by hand. The potentials have no explicit long-range electrostatics. PET-MAD's energies favour large dipoles more than r²SCAN's do, so it probably exaggerates differences between layers. The slab's free faces can set its gap. The melt's height is fixed by an assumed volume for each oxide, which the added thickness mostly repeats.", "note": "This is one small glass. Its step scatters from glass to glass by 0.6 to 1.2 V, depending on the layer, so only the mean of many is a prediction. A state's shares are as the DFT code divides it among the atoms, and another division would give other shares.", "zero_of_the_shifts": "The blank only adds HfO₂ to HfO₂, which should shift nothing, yet its vacuum step lies 0.21 ± 0.05 V from that of the stack with no layer, for an unknown cause. So the zero of these shifts is unsure by about that much, and those from the blank were mostly more negative than the measured ones.", "threshold_shift_of_all_cells_V": {"mean": 0.027, "standard_error": 0.071, "cells": 127, "mean_from_the_stack_with_no_layer": 0.244}, "r2SCAN": {"vacuum_step_hafnia_less_silica_eV": -0.891, "slab_gap_eV": 2.68, "highest_filled_state_shares": {"O": 0.95, "Si": 0.0, "Hf": 0.05, "Al": 0.0, "Ti": 0.0}, "lowest_empty_state_shares": {"O": 0.2, "Si": 0.02, "Hf": 0.02, "Al": 0.0, "Ti": 0.77}, "threshold_shift_V": -0.769, "largest_force_left_eV_per_angstrom": 0.117, "dopants": {"Al": {"effective_coordination_number": 3.96, "oxygen_bond_angstrom": 1.773, "share_of_its_oxygens_on_Si": 0.57, "share_of_its_oxygens_on_Hf": 0.43}, "Ti": {"effective_coordination_number": 4.01, "oxygen_bond_angstrom": 1.843, "share_of_its_oxygens_on_Si": 0.67, "share_of_its_oxygens_on_Hf": 0.33}}, "Si_O_Si_bridges": 42, "oxygens_on_one_Si": 12, "O_O_bonds": 0}, "structure_from_the_learned_potentials": {"cell_angstrom": [10.5, 10.5, 28.0], "elements": "O Si O O O O Si O O O Si O O O Si O O Si O Si O Si O O O Si O Si Si O Si Si O O O O Si O O O O O Si O O O O O Si Si Si Si O O O O O O O O Si O O Si Si Si O O Si O Si O O Hf O Hf Hf Hf Hf O Hf O Hf Hf O O Hf O Hf O Hf O Hf O O Hf O O O Hf O Hf O O O O O O O O O O Hf O O O O O O O O O O O Hf Hf Hf O Hf O O Hf O O O O Hf O Hf O Hf O O O Al O Al Ti O O Ti O O O O", "tags": "01010000100110100100010101110100001000111101111011010101101111101001001111221122122112121211222211111221222112212122211112221221111212111222212111111111111", "positions_angstrom": [[2.121, 7.28, 5.432], [6.533, 8.256, 10.103], [10.264, 1.556, 8.166], [8.675, 2.474, 14.659], [2.691, 8.242, 7.921], [8.355, 8.876, 6.986], [4.831, 10.38, 6.315], [0.05, 10.174, 6.206], [7.154, 0.849, 12.866], [6.27, 8.581, 8.554], [0.687, 0.964, 6.943], [2.406, 9.443, 11.4], [1.523, 2.319, 9.913], [10.127, 7.461, 5.803], [1.922, 7.932, 11.562], [0.096, 8.623, 8.218], [5.405, 4.219, 6.581], [6.196, 5.352, 10.128], [1.073, 3.748, 7.771], [0.381, 2.865, 8.926], [3.674, 9.359, 5.737], [9.841, 4.138, 11.527], [3.021, 3.514, 5.908], [7.477, 9.312, 10.874], [0.8, 4.905, 5.448], [9.87, 2.863, 15.772], [6.522, 7.106, 16.702], [7.547, 1.354, 14.352], [0.868, 6.426, 6.015], [5.822, 2.898, 12.069], [1.425, 3.586, 6.196], [3.498, 0.993, 8.538], [4.831, 1.484, 5.841], [4.603, 10.494, 7.908], [5.061, 8.162, 10.801], [6.742, 6.724, 6.824], [9.913, 8.779, 6.756], [4.023, 2.496, 8.14], [3.642, 0.767, 10.119], [3.331, 3.62, 11.196], [9.33, 10.216, 12.531], [8.509, 3.354, 12.05], [6.857, 8.356, 7.068], [5.253, 5.319, 11.6], [3.118, 7.093, 12.304], [9.933, 3.814, 9.89], [6.958, 3.945, 10.053], [1.055, 6.288, 7.634], [4.514, 3.854, 12.269], [7.239, 2.812, 11.212], [1.317, 7.613, 8.524], [9.522, 9.677, 14.111], [0.813, 2.128, 5.793], [0.721, 7.866, 12.598], [2.126, 0.716, 7.685], [4.453, 0.257, 12.628], [2.229, 1.436, 12.245], [6.137, 9.443, 6.072], [7.763, 1.375, 10.6], [1.507, 7.328, 10.104], [3.228, 0.297, 11.614], [0.76, 3.575, 12.11], [3.827, 3.821, 13.715], [5.452, 5.758, 7.195], [7.99, 0.124, 11.671], [3.242, 7.932, 6.403], [4.287, 6.706, 6.588], [7.091, 6.701, 10.312], [4.372, 2.923, 6.597], [5.309, 5.519, 8.801], [1.955, 2.769, 11.396], [9.69, 5.607, 12.163], [4.547, 2.004, 18.081], [7.898, 5.617, 17.325], [2.601, 3.338, 20.547], [4.351, 4.752, 21.033], [5.739, 8.262, 15.208], [2.732, 3.187, 18.388], [4.351, 9.999, 21.047], [6.105, 5.864, 20.753], [6.193, 8.345, 18.496], [9.6, 3.334, 20.551], [0.851, 4.75, 21.033], [2.575, 8.159, 18.455], [3.424, 1.57, 15.259], [2.601, 0.612, 20.751], [9.655, 8.151, 18.559], [4.35, 8.625, 22.518], [0.776, 0.03, 16.831], [7.847, 3.377, 22.506], [3.975, 0.343, 17.068], [3.048, 4.134, 16.498], [9.602, 2.083, 22.135], [2.6, 8.586, 20.563], [4.347, 3.38, 22.504], [0.852, 9.998, 21.047], [0.357, 10.181, 14.833], [9.566, 6.729, 17.017], [2.143, 1.394, 17.599], [0.768, 5.66, 16.99], [8.204, 10.435, 14.969], [7.853, 4.75, 21.036], [0.85, 6.184, 22.564], [7.876, 9.744, 18.942], [4.352, 0.941, 22.564], [6.098, 3.34, 20.549], [6.098, 8.587, 20.564], [1.121, 4.358, 18.547], [7.705, 4.542, 18.937], [0.852, 0.94, 22.565], [0.854, 3.378, 22.504], [9.567, 9.431, 17.023], [2.601, 7.331, 22.142], [4.301, 4.508, 18.853], [7.856, 6.184, 22.567], [9.601, 0.607, 20.756], [6.103, 0.612, 20.753], [4.5, 7.208, 18.374], [0.845, 7.062, 18.711], [4.497, 6.775, 15.116], [0.84, 9.65, 18.84], [9.602, 5.862, 20.749], [9.599, 8.583, 20.562], [4.351, 6.185, 22.562], [6.106, 3.272, 18.444], [7.85, 9.997, 21.049], [6.101, 2.088, 22.134], [7.833, 7.16, 18.803], [4.391, 5.784, 16.86], [9.818, 1.543, 16.775], [6.124, 4.544, 16.839], [2.602, 2.088, 22.133], [6.244, 9.697, 16.935], [2.6, 5.864, 20.748], [4.526, 9.822, 15.21], [6.108, 1.579, 14.997], [8.005, 0.262, 17.204], [7.851, 0.939, 22.568], [9.603, 7.33, 22.142], [0.851, 8.625, 22.518], [6.103, 7.333, 22.144], [9.421, 4.257, 16.498], [7.846, 8.624, 22.52], [7.358, 1.899, 17.921], [4.654, 0.807, 14.26], [2.522, 6.643, 17.004], [2.69, 3.156, 15.037], [10.242, 6.718, 13.576], [9.14, 8.101, 14.21], [2.504, 9.406, 16.853], [4.892, 7.17, 12.281], [0.628, 5.964, 14.885], [6.125, 7.979, 13.294], [0.894, 3.021, 15.213], [4.292, 9.734, 18.829]]}, "structure_after_r2SCAN": {"cell_angstrom": [10.5, 10.5, 28.0], "elements": "O Si O O O O Si O O O Si O O O Si O O Si O Si O Si O O O Si O Si Si O Si Si O O O O Si O O O O O Si O O O O O Si Si Si Si O O O O O O O O Si O O Si Si Si O O Si O Si O O Hf O Hf Hf Hf Hf O Hf O Hf Hf O O Hf O Hf O Hf O Hf O O Hf O O O Hf O Hf O O O O O O O O O O Hf O O O O O O O O O O O Hf Hf Hf O Hf O O Hf O O O O Hf O Hf O Hf O O O Al O Al Ti O O Ti O O O O", "tags": "01010000100110100100010101110100001000111101111011010101101111101001001111221122122112121211222211111221222112212122211112221221111212111222212111111111111", "positions_angstrom": [[2.121, 7.28, 5.432], [6.499, 8.126, 10.084], [10.264, 1.556, 8.166], [8.933, 2.187, 14.444], [2.691, 8.242, 7.921], [8.355, 8.876, 6.986], [4.831, 10.38, 6.315], [0.05, 10.174, 6.206], [7.212, 0.696, 12.74], [6.27, 8.581, 8.554], [0.687, 0.964, 6.943], [2.283, 9.471, 11.379], [1.504, 2.295, 9.918], [10.127, 7.461, 5.803], [1.928, 7.92, 11.547], [0.096, 8.623, 8.218], [5.405, 4.219, 6.581], [6.252, 5.304, 10.083], [1.073, 3.748, 7.771], [0.381, 2.865, 8.926], [3.674, 9.359, 5.737], [9.803, 4.048, 11.479], [3.021, 3.514, 5.908], [7.458, 9.223, 10.764], [0.8, 4.905, 5.448], [10.13, 2.501, 15.564], [6.772, 6.692, 16.334], [7.709, 1.166, 14.211], [0.868, 6.426, 6.015], [5.806, 2.699, 11.824], [1.425, 3.586, 6.196], [3.498, 0.993, 8.538], [4.831, 1.484, 5.841], [4.603, 10.494, 7.908], [5.066, 7.877, 10.785], [6.742, 6.724, 6.824], [9.913, 8.779, 6.756], [4.023, 2.496, 8.14], [3.615, 0.762, 10.103], [3.3, 3.654, 11.153], [9.383, 10.054, 12.334], [8.467, 3.256, 11.979], [6.857, 8.356, 7.068], [5.348, 5.198, 11.573], [3.125, 7.128, 12.304], [9.901, 3.786, 9.852], [7.001, 3.884, 9.929], [1.055, 6.288, 7.634], [4.588, 3.736, 12.127], [7.261, 2.708, 11.044], [1.317, 7.613, 8.524], [9.613, 9.442, 13.868], [0.813, 2.128, 5.793], [0.669, 7.788, 12.53], [2.126, 0.716, 7.685], [4.517, 0.062, 12.459], [2.334, 1.462, 12.262], [6.137, 9.443, 6.072], [7.838, 1.282, 10.464], [1.523, 7.306, 10.092], [3.219, 0.251, 11.579], [0.718, 3.509, 12.086], [4.014, 3.638, 13.618], [5.452, 5.758, 7.195], [8.029, 0.007, 11.512], [3.242, 7.932, 6.403], [4.287, 6.706, 6.588], [7.19, 6.614, 10.205], [4.372, 2.923, 6.597], [5.309, 5.519, 8.801], [1.96, 2.76, 11.384], [9.61, 5.533, 12.051], [4.782, 1.578, 17.829], [8.133, 5.199, 17.041], [2.861, 2.842, 20.248], [4.612, 4.256, 20.734], [6.328, 8.068, 14.893], [2.995, 2.796, 18.113], [4.611, 9.503, 20.747], [6.366, 5.368, 20.453], [6.455, 7.9, 18.195], [9.86, 2.838, 20.252], [1.111, 4.253, 20.734], [2.852, 7.738, 18.099], [3.636, 1.193, 15.024], [2.861, 0.116, 20.451], [9.919, 7.724, 18.25], [4.61, 8.129, 22.219], [1.039, -0.37, 16.538], [8.107, 2.881, 22.206], [4.211, -0.041, 16.801], [3.335, 3.774, 16.242], [9.862, 1.587, 21.836], [2.861, 8.09, 20.264], [4.608, 2.884, 22.204], [1.112, 9.502, 20.747], [0.496, 9.871, 14.544], [9.804, 6.33, 16.73], [2.388, 0.988, 17.327], [1.027, 5.265, 16.699], [8.331, 10.209, 14.777], [8.113, 4.254, 20.737], [1.111, 5.688, 22.264], [8.165, 9.284, 18.677], [4.612, 0.445, 22.264], [6.358, 2.844, 20.25], [6.359, 8.091, 20.264], [1.375, 3.955, 18.246], [7.942, 4.104, 18.626], [1.112, 0.444, 22.265], [1.114, 2.882, 22.204], [9.839, 9.032, 16.738], [2.862, 6.835, 21.843], [4.555, 4.071, 18.601], [8.117, 5.688, 22.267], [9.861, 0.111, 20.456], [6.364, 0.116, 20.453], [4.765, 6.763, 17.937], [1.142, 6.631, 18.346], [4.947, 6.568, 14.529], [1.122, 9.196, 18.524], [9.863, 5.366, 20.449], [9.86, 8.087, 20.262], [4.611, 5.689, 22.263], [6.309, 2.896, 18.143], [8.11, 9.501, 20.749], [6.362, 1.592, 21.834], [8.075, 6.719, 18.492], [4.671, 5.483, 16.329], [10.09, 1.17, 16.542], [6.332, 4.182, 16.531], [2.862, 1.592, 21.833], [6.627, 9.274, 16.685], [2.86, 5.368, 20.448], [4.955, 9.51, 14.965], [6.285, 1.422, 14.872], [8.307, -0.105, 17.018], [8.112, 0.442, 22.269], [9.863, 6.834, 21.843], [1.112, 8.129, 22.219], [6.363, 6.837, 21.845], [9.678, 3.888, 16.278], [8.107, 8.128, 22.22], [7.578, 1.526, 17.624], [4.939, 0.532, 14.054], [2.789, 6.281, 16.54], [2.924, 2.785, 14.816], [10.249, 6.55, 13.456], [9.047, 7.908, 14.088], [2.76, 9.012, 16.504], [4.921, 7.018, 12.432], [0.733, 5.682, 14.595], [6.375, 7.982, 12.949], [1.145, 2.712, 15.02], [4.551, 9.257, 18.5]]}, "run_times": ["melt and quench of 2 cells with the learned potential PET-MAD, 64 runs (155 atoms): 1,878 to 4,129 s each on 4 vCPUs (AMD EPYC, Intel Xeon).", "r²SCAN relaxation, 128 runs (155 atoms): 105 to 705 s each on 16 vCPUs (AMD EPYC, Intel Xeon).", "HSE06 single point, 4 runs (155 atoms): 358 to 824 s each on 16 vCPUs (AMD EPYC, Intel Xeon)."]}